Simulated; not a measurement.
{"formula": "Cs3BeCl5", "space_group": "I4/mcm", "property": "Bader charges", "method": {"name": "r²SCAN+rVV10, with Bader's analysis of the density", "program": "our DFT code", "known_error": "In our tests on over 100 crystals, our DFT code's and VASP's mean charges of an element differed by 0.01 e in the median, and by about 0.3 e at most, in perchlorates, where our DFT code's match a calculation with all the electrons."}, "notes": ["A Bader charge is not an oxidation state: in a salt it's usually smaller, and in an alloy it also counts how the atoms share the space.", "Our own script averages the atoms' charges, and gives any maximum of the density on a bond between two like atoms of a non-metal or metalloid to those atoms.", "The remaining notes are on the crystal's structure and ground state.", "The gap of a halide in r²SCAN+rVV10 is typically 25 to 35% too narrow, by our tests."], "values": {"mean_charges_e": {"Cs": 0.87, "Be": 1.72, "Cl": -0.86}, "mean_basin_volumes_Å3": {"Cs": 37.3, "Be": 1.8, "Cl": 34.1}}, "structure": {"cell": {"a": 9.078, "c": 13.807}, "sites": [["Cs", "4a", 0, 0, 0.25], ["Cs", "8h", 0.1671, 0.6671, 0], ["Be", "4b", 0, 0.5, 0.25], ["Cl", "4c", 0, 0, 0], ["Cl", "16l", 0.1298, 0.6298, 0.3346]], "relaxed_in": "r²SCAN+rVV10", "starting_structure": "a calculated one from the Alexandria database"}, "ground_state": {"method": "r²SCAN+rVV10", "program": "our DFT code", "energy_above_hull_meV_per_atom": 3, "magnetic_order": "none"}, "run_times": {"this_property": ["Our DFT code, r²SCAN+rVV10 single point with Bader charges (18 atoms, 75 k-points): 56 s on 4 vCPUs (Intel Xeon)."]}}